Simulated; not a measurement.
{"formula": "TaMnPt2", "space_group": "I4/mmm", "property": "magnetic ground state among collinear orders", "method": {"name": "r²SCAN", "program": "dft", "known_error": "On metals of V to Ni other than oxides and halides in our tests, it told rightly whether a magnet has a net moment or is an antiferromagnet in 82 of 96, made strong magnets' net moments 14% too large on average, and gave moments to 13 of 22 that have no magnetic order. Its competing phases and elements may have used any of our builds. Put on one zero, their energies agreed within 0.13 meV per atom in nine of ten, but about one magnetic run in fifty ended in another state."}, "notes": ["The moments are spins alone, and a site's is that within a sphere whose radius is about 0.4 of its atom's shortest bond.", "The values with spin–orbit coupling rest on a further run, with no atom moved and the spins started along c. All the others leave it out.", "Plain r²SCAN's moments in the antiferromagnetic metals that we tested were about right where the measured ones are large, but 1 to 2 μB too high where those are about 2 μB or less. Plain r²SCAN also gives moments, small or large, to many metals that have no magnetic order."], "caution": "Some of these results are doubtful; see the notes after them.", "values": {"magnetic_order": "antiferromagnetic", "kind_of_order_is_decided_in_this_method": true, "net_moment_μB_per_formula_unit": 0.0, "site_moments_μB": {"Ta": [0.51, -0.51], "Mn": [3.58, -3.58]}, "with_spin_orbit": {"sizes_of_spin_moments_μB": {"Ta": 0.5, "Mn": 3.58}}, "without_it_on_the_same_k_points": {"sizes_of_spin_moments_μB": {"Ta": 0.52, "Mn": 3.6}}, "list_of_orders": [{"order": "the ground state's order (spins opposed in none of the Mn–Mn pairs at 3.93 Å and all at 4.82 Å)", "energy_meV_per_magnetic_atom": -33}, {"order": "parallel spins", "energy_meV_per_magnetic_atom": 0}, {"order": "spins opposed in all of the Mn–Mn pairs at 3.93 Å and half at 4.82 Å", "energy_meV_per_magnetic_atom": 75}, {"order": "spins opposed in half of the Mn–Mn pairs at 3.93 Å and half at 4.82 Å", "energy_meV_per_magnetic_atom": 199}]}, "structure": {"cell": {"a": 3.935, "c": 7.873}, "sites": [["Ta", "2a", 0, 0, 0], ["Mn", "2b", 0, 0, 0.5], ["Pt", "4d", 0, 0.5, 0.25]], "relaxed_in": "r²SCAN", "starting_structure": "a calculated one from the Alexandria database"}, "ground_state": {"method": "r²SCAN", "program": "dft", "energy_above_hull_meV_per_atom": 37}, "notes_on_the_results": {"notes": ["By their coarse meshes of k-points, the list's energies can be several meV off.", "Spins are parallel out to 3.94 Å, and opposed in all of the Mn–Mn pairs at 4.82 Å and in none at 5.57 Å. The spins form alternating (001) layers, 3.9 Å apart.", "This is the lowest state found from five collinear starts. The list's distances and energies, per Mn, are from rougher runs with fewer k-points, on the structure relaxed from parallel spins. With the two compared states relaxed and with the full k-points, this state lies 35 meV per Mn below parallel spins."]}}